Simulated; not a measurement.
{"formula": "Ti4N3", "space_group": "Cmmm", "property": "plasma frequency and Fermi velocity", "method": {"name": "r²SCAN", "program": "The DFT code and BoltzTraP2 26.3.1", "known_error": "In our tests on 28 metals, its plasma frequencies missed the measured ones by 13% in the median and were mostly too high, most of all in the magnets Fe and FeSn, at 1.7 and 2.6 times the measured."}, "notes": ["BoltzTraP2 interpolated the bands from 1183 irreducible k-points. The sums over the Fermi surface are at 300 K, without spin–orbit coupling. The plasma frequency is Drude's, unscreened. All electrons are taken to have one mean free path λ, which isn't calculated. Correlations that make electrons heavier are left out."], "structure": {"cell": {"a": 5.959, "b": 8.399, "c": 2.999}, "sites": [["Ti", "4g", 0.2607, 0, 0], ["Ti", "4j", 0, 0.2551, 0.5], ["N", "2c", 0.5, 0, 0.5], ["N", "4e", 0.25, 0.25, 0]], "relaxed_in": "r²SCAN", "starting_structure": "a calculated one from the Alexandria database"}, "values": {"plasma_frequency_eV": 3.97, "rms_fermi_velocity_1e5_m_per_s": 3.54, "resistivity_times_mean_free_path_1e-16_ohm_m2": 12.3, "lowest_plasma_frequency_eV": 3.5, "highest_plasma_frequency_eV": 4.23, "resistivity_times_mean_free_path_along_best_axis_1e-16_ohm_m2": 11.5, "resistivity_times_mean_free_path_along_worst_axis_1e-16_ohm_m2": 14.0}, "ground_state": {"method": "r²SCAN", "program": "dft", "energy_above_hull_meV_per_atom": 14, "magnetic_order": "none"}, "notes_on_the_results": {"notes": ["The plasma frequency is 4.23 eV along a, 4.15 along c and 3.50 along b, with a root mean square of 3.97. On their own k-mesh, these sums have 0.52 states per eV and atom at the Fermi level.", "The resistivity times λ is 11.5 × 10⁻¹⁶ Ω m² along c, 11.7 along a and 14.0 along b, with a harmonic mean of 12.3."]}, "run_times": {"this_property": ["r²SCAN single point with band energies, 3 runs (7 atoms, 600 k-points): from 12 s (bands at 168 k-points) to 18 s (bands at 320 k-points) on 4 vCPUs (AMD EPYC), summing to 45 s.", "r²SCAN single point with band energies, 2 runs (7 atoms, 600 k-points): 7 s (bands at 432 k-points) and 12 s (bands at 1,183 k-points) on 16 vCPUs (AMD EPYC).", "BoltzTraP2, band interpolation and Boltzmann transport, 3 runs (7 atoms, 4 bands): from 4 s (168 irreducible k-points) to 9 s (1,183 irreducible k-points) on 4 vCPUs (AMD EPYC), summing to 19 s.", "Together these used 9.3 vCPU-minutes."]}}